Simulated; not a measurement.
{"formula": "RbSn2Br5", "space_group": "I4/mcm", "property": "relaxed structure and ground state", "method": {"name": "LAK", "program": "VASP 6.6.1", "in_general": "The crystal is relaxed with density functional theory in VASP, a plane-wave PAW code, using LAK, a meta-GGA functional, with spin. DFT starts from a learned potential's guess (PET-MAD or PET-OMat) where that lies near the starting structure, and from the starting structure too where the guess goes far. A few collinear magnetic orders are tried wherever a moment survives, and the relaxation keeps the starting symmetry unless such an order lowers it. All this is at 0 K, for perfectly ordered crystals, without zero-point energy, spin–orbit coupling, a Hubbard U or long-range dispersion forces. VASP gives the energies, forces and stresses, and our own optimiser moves the atoms and the cell, with the stress corrected for the finite cutoff."}, "caution": "Some of these results are doubtful; see the notes after them.", "structure": {"cell": {"a": 8.729, "c": 14.669}, "sites": [["Rb", "4a", 0, 0, 0.25], ["Sn", "8h", 0.1874, 0.6874, 0], ["Br", "4c", 0, 0, 0], ["Br", "16l", 0.162, 0.662, 0.3623]], "relaxed_in": "LAK", "starting_structure": "a calculated one from the Materials Project", "before_relaxation": {"space_group": "I4/mcm", "cell": {"a": 8.472, "c": 15.096}, "sites": [["Rb", "4a", 0, 0, 0.25], ["Sn", "8h", 0.1815, 0.6815, 0], ["Br", "4c", 0, 0, 0], ["Br", "16l", 0.1631, 0.6631, 0.3672]]}}, "values": {"volume_Å3_per_atom": 34.93, "density_g_per_cm3": 4.29, "formation_energy_eV_per_atom": -1.16, "band_gap_eV": 2.85, "least_direct_gap_eV": 3.04, "magnetic_order": "none"}, "notes_on_the_results": {"notes": ["Relaxed RbSn₂Br₅: space group I4/mcm, 16 atoms in the primitive cell, 34.93 Å³ per atom, 4.29 g/cm³", "Neighbours: Rb has 10 Br (8 at 3.66 and 2 at 3.67 Å). Sn has 4 Br (2 at 2.75 and 2 at 3.18 Å, the nearest two 95° apart) [SnBr₄, all to one side, with angles of 81, 95 and 152°; 4 more Br at 3.66 Å]. Br1 has 4 Sn at 3.18 Å and 2 Rb at 3.67 Å. Br2 has 1 Sn at 2.75 Å and 2 Rb at 3.66 Å.", "Formation energy: −1.160 eV per atom, from bcc Rb (space group Im-3m), grey Sn (space group Fd-3m) and solid Br₂ (space group Cmce).", "Magnetism: no moments survive from a start with parallel spins.", "Band gap (LAK): 2.85 eV, indirect, from a point near k = (0.3, 0.3, 1) to the zone-boundary point k = (0, 0, 1). The least direct gap is 3.04 eV, at the zone-boundary point k = (0, 0, 1). Here k is in the reciprocal axes of the conventional cell.", "With the PAW file Sn_sv_GW, LAK's forces can be rough on this run's grid, so the atoms' positions and the cell may be slightly off, and with them the gap and its edges' k-points."], "on_the_method": {"caveats": ["With the PAW file Sn_sv_GW, LAK's forces can be rough on this run's grid, so the atoms' positions and the cell may be slightly off, and with them the gap and its edges' k-points."]}}, "run_times": {"this_calculation": ["VASP, LAK single point, 2 runs (16 atoms): 11 min (16 k-points, spin-polarised, light settings) and 15 min (36 k-points) on 4 vCPUs.", "The learned potential PET-OMat, finite-difference Hessian to precondition DFT's relaxation (16 atoms): 9 s on 4 vCPUs (Intel Xeon).", "VASP, LAK relaxation (16 atoms, 16 k-points, 8 steps): 23 min on 16 vCPUs (Intel Xeon).", "VASP, LAK single point with band energies (16 atoms, 16 k-points, bands at 64 k-points): 13 min on 16 vCPUs (AMD EPYC).", "Together these used 11 vCPU-hours."]}}